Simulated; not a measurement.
{"formula": "Ag2SnF8", "space_group": "C2/m", "property": "magnetic ordering temperature, exchange couplings and magnons", "method": {"name": "r²SCAN fit to collinear orders' energies, with a classical Monte Carlo", "program": "Our DFT code and UppASD 6.0.2", "known_error": "Our tests had too few crystals with such spins to give its error."}, "notes": ["These values belong to the calculated collinear order, which may well not be the real one, and another order would have others.", "The couplings are from the energies of collinear orders, with the relaxed crystal held. 19 runs were made, in cells of up to 22 atoms. The k-meshes have 60 to 135 points.", "The Curie–Weiss temperature is much rougher than an ordering temperature, and can have the wrong sign where couplings compete.", "A coupling's neighbours are the number of such pairs that an atom of its first site has, on average.", "With the same couplings, quantum spins S would have mean-field and Curie–Weiss temperatures (S + 1)/S times as large as these classical ones.", "The values leave out spin–orbit coupling.", "The remaining notes are on the crystal's structure and ground state.", "r²SCAN can choose the wrong magnetic order, or give one to a crystal that really has none."], "caution": "Some of these results are doubtful; see the notes after them.", "values": {"neel_temperature_K": null, "mean_field_temperature_K": null, "curie_weiss_temperature_K": -7.2, "model_keeps_the_order": null, "magnon_bandwidth_meV": null, "mean_spins_with_what_they_induce_μB": {"Ag": 1.0}, "chief_couplings": [{"pair": "Ag–Ag", "distance_Å": 3.35, "neighbours": 1, "spins": "parallel", "J_meV": 4.16}, {"pair": "Ag–Ag", "distance_Å": 3.59, "neighbours": 1, "spins": "opposed", "J_meV": -3.37}, {"pair": "Ag–Ag", "distance_Å": 4.76, "neighbours": 2, "spins": "opposed", "J_meV": 0.81}, {"pair": "Ag–Ag", "distance_Å": 5.83, "neighbours": 4, "spins": "opposed", "J_meV": -0.76}, {"pair": "Ag–Ag", "distance_Å": 7.23, "neighbours": 2, "spins": "parallel", "J_meV": -0.62}]}, "structure": {"cell": {"a": 9.144, "b": 7.233, "c": 4.759, "beta": 101.72}, "sites": [["Ag", "4i", 0.359, 0, 0.7135], ["Sn", "2a", 0, 0, 0], ["F", "4i", 0.1289, 0, 0.7099], ["F", "4i", 0.4163, 0, 0.2379], ["F", "8j", 0.1312, 0.1904, 0.2151]], "relaxed_in": "r²SCAN", "starting_structure": "a calculated one from the Alexandria database"}, "ground_state": {"method": "r²SCAN", "program": "our DFT code", "energy_above_hull_meV_per_atom": 33, "magnetic_order": "antiferromagnetic"}, "repeats": [{"of": "a fit to the energies of spin orders", "report": ["Where the record gives no value, any figure that this repeat has for it isn't a value either.", "Exchange couplings from the energies of collinear orders, by VASP with r²SCAN, with the relaxed crystal held. 19 runs were made, in cells of up to 22 atoms. The k-meshes have 30 to 60 points.", "They are fitted to E = −Σ J e·e over pairs of unit vectors, so a positive J favours parallel spins. There are 9 couplings, out to 7.2 Å, which take in those of longer bonds. Of those, 4 are too small to tell from none, and taken as none. The fit misses the energies by 0.18 meV per spin, over a range of 10. With only 7 of the couplings it misses by 0.44, so the others may be standing in for something else, and the results are rough. The spins are Ag 1.0 μB, by the orders' net moments. Divalent silver is like divalent copper, for which KCuF₃ came out over four times too warm, and it has hardly been tested here.", "The chief couplings in meV, each with the first atom's number of such neighbours and how their spins lie: Ag–Ag +4.02 (1 at 3.35 Å, parallel), −3.41 (1 at 3.59 Å, opposed), +0.78 (2 at 4.76 Å, opposed), −0.75 (4 at 5.83 Å, opposed), −0.61 (2 at 7.23 Å, parallel).", "All of one atom's couplings add up to: Ag +7.65 meV. In such a sum each counts as positive where it favours this order. In the model, parallel spins lie 4.9 meV per spin above this order, with the structure held. A ground state's lead needn't agree, since there parallel spins relax a structure of their own.", "Cooled in UppASD, the model ends in a spiral or canted state, 0.18 meV per spin below this order. That gain is 4.5% of the cooled state's energy. In that state the Ag–Ag pairs at 5.83 Å that are opposed in this order have a mean cosine of −0.62, and the Ag–Ag pairs at 7.23 Å that are parallel in this order have a mean cosine of −0.22. The gain is under twice what the fit misses its own energies by, so it doesn't show which state is really lower.", "In a classical Monte Carlo (UppASD) the cooled state orders at 12 K, against 31 K in mean field. Since that state isn't the ground state's order, neither figure counts as a value. The Curie–Weiss temperature is −7.9 K."], "run_times": {"this_calculation": ["UppASD, classical Heisenberg Monte Carlo temperature scan with the model's ground state (4 spins and 20 couplings per cell, supercells of some thousands of spins): 21 s on 16 vCPUs (AMD EPYC)."]}}], "notes_on_the_results": {"notes": ["They are fitted to E = −Σ J e·e over pairs of unit vectors, so a positive J favours parallel spins. There are 9 couplings, out to 7.2 Å, which take in those of longer bonds. Of the couplings, 4 are too small to tell from none, and taken as none. The fit misses the energies by 0.18 meV per spin, where those energies span 10 meV per spin. With only 7 of the couplings it misses by 0.44, so the others may be standing in for something else, and the results are rough. Divalent silver is like divalent copper, for which KCuF₃ came out over four times too warm, and it has hardly been tested here.", "All of one atom's couplings add up to: Ag +7.72 meV. In such a sum each counts as positive where it favours this order. In the model, parallel spins lie 4.8 meV per spin above this order, with the structure held.", "Cooled in UppASD, the model ends in a spiral or canted state, 0.18 meV per spin below this order. That gain is 4.5% of the cooled state's energy. In that state the Ag–Ag pairs at 5.83 Å that are opposed in this order have a mean cosine of −0.62, and the Ag–Ag pairs at 7.23 Å that are parallel in this order have a mean cosine of −0.22. The gain is under twice what the fit misses its own energies by, so it doesn't show which state is really lower.", "In a classical Monte Carlo (UppASD) the cooled state orders at 12 K, against 31 K in mean field. Since that state isn't the collinear order that was calculated, neither of its temperatures is given as a value.", "The remaining notes are on the crystal's structure and ground state.", "In rougher runs, whose k-points may differ, another magnetic order has nearly the lowest one's energy, and a gap in r²SCAN that is about 0.3 eV narrower.", "Without a U, the gap in r²SCAN of a compound with moments on an open d shell can be several times too narrow."]}, "run_times": {"this_property": ["Our DFT code, r²SCAN single point, 17 runs (22 atoms, spin-polarised): from 8 s (60 k-points) to 26 s (72 k-points) on 16 vCPUs, summing to 3.9 min.", "Our DFT code, r²SCAN single point, 2 runs (11 atoms, 135 k-points, spin-polarised): 17 to 24 s each on 4 vCPUs (AMD EPYC).", "UppASD, classical Heisenberg Monte Carlo temperature scan with the model's ground state (4 spins and 20 couplings per cell, supercells of some thousands of spins): 20 s on 16 vCPUs (AMD EPYC).", "Together these used 70 vCPU-minutes."]}}